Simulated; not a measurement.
{"formula": "Sr2Co3", "space_group": "P-3m1", "property": "orbital make-up of the electronic states", "method": {"name": "r²SCAN+rVV10, with Löwdin's projections of the states", "program": "our DFT code", "known_error": "In our tests on 61 crystals, our DFT code and VASP agreed within 0.05 eV on a centre and 1 point on a share nine times in ten, but another choice of orbitals often changes a share by 10 to 60% of itself, and typically moves a centre by 0.1 eV, or by 0.3 for an early metal's d and 0.7 for a metal's p."}, "notes": ["Our DFT code projects the states on free atoms' orbitals, made orthogonal by Löwdin's method, and our own script averages over energy, so counts and shares are approximate.", "A shell's centre is the mean energy of the middle 80% of its filled states, over all its element's atoms, and its marks are the means around their 10% and 90% points. Its count includes its share of the bonds, so a formally empty shell has one too.", "Energies are from the Fermi level, and states are counted down to −12 eV. A shell may have gaps between its marks, so its centre is a mean and needn't be a level. Weight in a distant band can pull a mark far out, and the centre too.", "Densities of states are of both spins, and are converged to about 5%, except beside narrow peaks and in dips. Those at the Fermi level are averaged over about 0.1 eV, so beside a steep edge they take in its tail.", "The rest of the states lies in shells that aren't named, such as most elements' outer s, or in no orbital, as between the atoms. Most metals' empty p shells aren't projected on, so their neighbours' counts and shares take in part of that weight.", "The empty d shell of Sr is projected on for the shares, and not for the counts.", "The d shell of Sr is wide enough to take in part of the neighbours' states, so its weight at the Fermi level can be too high.", "The remaining notes are on the crystal's structure and ground state.", "r²SCAN puts the magnetic metals Cr, Fe and Co too low in energy beside many of their compounds, so one that has been made can seem unstable, most of all where that element is among its competing phases.", "r²SCAN+rVV10 can give a metal moments that are too large, or that the real one lacks, and can choose the wrong order."], "caution": "The crystal's structure or ground state is in some doubt; see the notes after the results.", "structure": {"cell": {"a": 4.055, "c": 8.934}, "sites": [["Sr", "2d", "1/3", "2/3", 0.2858], ["Co", "1a", 0, 0, 0], ["Co", "2d", "1/3", "2/3", 0.9642]], "relaxed_in": "r²SCAN+rVV10", "starting_structure": "a calculated one from the Open Quantum Materials Database"}, "values": {"filled_shells": {"Co 3d": {"electrons_per_atom": 7.8, "centre_eV": -2.51, "lower_mark_eV": -4.3, "upper_mark_eV": -1.0}}, "states_at_the_fermi_level_per_eV_per_atom": 0.6, "mean_states_per_eV_per_atom_in_ranges_from_the_fermi_level": {"−1.5 to 0 eV": 0.96, "−0.3 to 0 eV": 0.6, "0 to 0.3 eV": 0.7, "0 to 1.5 eV": 1.12}, "shares_at_the_fermi_level_percent": {"Sr 4d": 37, "Co 3d": 36, "the rest": 27}, "states_at_the_fermi_level_per_eV_per_atom_of_its_element": {"Sr 4d": 0.55, "Co 3d": 0.36}}, "ground_state": {"method": "r²SCAN+rVV10", "program": "our DFT code", "energy_above_hull_meV_per_atom": 106, "magnetic_order": "antiferromagnetic", "kind_of_order_is_decided_in_this_method": false}, "notes_on_the_results": {"notes": ["Within 1.5 eV of the Fermi level the density of states, per eV and atom and averaged over about 0.1 eV, is highest (2.06) at +1.25 eV. Within 1.5 eV of the Fermi level it is lowest (0.57) at −0.25 eV.", "The remaining notes are on the crystal's structure and ground state.", "The magnetic order is undecided, since the lowest states are too close to rank with confidence."]}, "run_times": {"this_property": ["Our DFT code, r²SCAN+rVV10 single point with density of states, 2 runs (10 atoms, 300 k-points, 1,444-point k-mesh for the density of states, spin-polarised): 40 to 52 s each on 16 vCPUs (AMD EPYC).", "Of these, the runs added for the analysis of the shells (methods run: r²SCAN+rVV10) used 11 vCPU-minutes.", "Of these, the runs added for the analysis of the Fermi level (methods run: r²SCAN+rVV10) used 14 vCPU-minutes.", "A calculation may also rest on runs that weren't added for it."]}}